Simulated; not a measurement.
{"formula": "Ge", "space_group": "P6_3/mmc", "property": "point defect", "of": {"defect": "interstitial Ge"}, "method": {"name": "r²SCAN supercell at one k-point, searched from several starting structures in PBEsol, corrected for its size, and set against HSE06's band edges", "program": "VASP 6.6.1, with our DFT code for the band edges and the permittivity, and pydefect 0.10.1 for the correction", "known_error": "This sort of defect wasn't checked systematically, but donors' levels deeper than 0.1 eV were 0.4 eV from measured ones on average, and anion vacancies' 0.6 eV; formation energies were 0.5 eV off for Schottky and Frenkel pairs, nearly all in halides, and a like calculation of neutral oxygen vacancies was 0.8 eV off."}, "notes": ["Charges from +4 to 0 were calculated, in a supercell of 56 atoms whose images lie 10.6 Å apart. There, at one mean-value k-point, away from Γ, VASP relaxed 21 defect structures with PBEsol, and then, with r²SCAN, the best at each charge that the defect held. A relaxation stops, often at its first step in the second functional, once it is predicted to gain under 4 meV more in the first or 8 meV in the second, and that gain is counted. One that runs out of steps may have up to 50 meV left. The size correction (after Kumagai and Oba) uses a static permittivity of 14.6 to 15.7 by axis, from our DFT code's perturbation theory with r²SCAN. That functional gives this crystal a direct gap of only 0.27 eV, so the permittivity is a rough one, from a coarse k-mesh that avoids the points of high symmetry."], "caution": "Some of these results are doubtful; see the notes after them.", "structure": {"cell": {"a": 4.004, "c": 13.144}, "sites": [["Ge", "4e", 0, 0, 0.0932], ["Ge", "4f", "1/3", "2/3", 0.1559]], "relaxed_in": "r²SCAN", "starting_structure": "a calculated one from the Materials Project"}, "values": {"host_band_gap_eV": 0.57, "stable_charges": [0], "further_charges_may_be_stable": true, "transition_levels": [], "formation_energy_with_fermi_level_at_valence_band_top_eV": {"+2": 3.29, "+1": 3.71, "0": 3.21}, "formation_energy_with_fermi_level_in_mid_gap_eV": 3.21, "growth_for_these_energies": {"favours_the_defect": "most", "chemical_potentials_from_elements_at_0_K_eV": {"Ge": 0.0}, "in_equilibrium_with": ["elemental Ge"]}}, "ground_state": {"method": "r²SCAN", "program": "our DFT code", "energy_above_hull_meV_per_atom": 8, "magnetic_order": "none"}, "notes_on_the_results": {"notes": ["Aligned by the mean electrostatic potential, HSE06's valence-band top lies 0.11 eV below r²SCAN's, and its conduction-band bottom 0.17 eV above r²SCAN's, whose gap is 0.28 eV with the supercell's settings. Unless it is said below, a deep level stays put while those edges move, so its depth changes by that edge's shift.", "The defect is neutral at every Fermi level, with no level in the gap. No positive state was found to be stable in the gap (though the crossing (+2/0) lies only 0.04 eV inside the valence band).", "At a charge of 0, it has 5 Ge at 2.46 to 2.93 Å, and one Ge atom has moved 1.6 Å away from it.", "At a charge of +2 it or the atoms near it can rearrange, but the best such structure that was found misses being stable by 0.08 eV where it comes nearest: it has 11 Ge at 2.64 to 3.21 Å.", "These energies put the crystal 8 meV per atom above its competing phases of other formulas, which is within the functional's error, so it is taken as level with them, which narrows the chemical potentials' range or fixes them.", "No run was made at a negative charge, since the search stops where PBEsol shows no level of the defect's own for more electrons, so such a state isn't ruled out.", "At a charge of +1, where it isn't stable, the last carriers may be the band's own, which only so small a cell holds near the defect. Only the nearest neighbours are listed, so longer bonds may be left out.", "The remaining notes are on the crystal's structure and ground state.", "Another structure of this formula, a measured one (COD 9011999) in space group Fd-3m, lies 7 meV per atom below the crystal.", "In r²SCAN, a gap as narrow as this crystal's is often half the real one, or less."]}, "run_times": {"this_property": ["Our DFT code, r²SCAN single point (8 atoms, 72 k-points): 5 s on 4 vCPUs (AMD EPYC).", "Our DFT code, HSE06 single point with band energies, 2 runs (8 atoms, 98 k-points): 35 s (bands at 1 k-point) and 49 s (bands at 3 k-points) on 16 vCPUs (AMD EPYC).", "Our DFT code, r²SCAN single point with band energies (8 atoms, 147 k-points, bands at 4 k-points): 6 s on 4 vCPUs (AMD EPYC).", "Our DFT code, r²SCAN DFPT permittivity and Born charges with their ground state (8 atoms, 72 k-points): 4.7 min on 4 vCPUs (AMD EPYC).", "Our DFT code, r²SCAN DFPT Γ-point phonons with their ground state (8 atoms, 72 k-points): 3.4 min on 16 vCPUs (AMD EPYC).", "pydefect, finite-size charge corrections, 17 runs: 2 to 3 s each on 4 vCPUs (Intel Xeon), summing to 48 s.", "Its runs, timed or not, include those on the perfect crystal, and any on an element, but not those behind its hull of competing phases."]}}